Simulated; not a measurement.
{"formula": "La2ZnTiO6", "space_group": "P2_1/c", "property": "point defect", "of": {"defect": "Zn on La's site"}, "method": {"name": "HSE06 supercell at one k-point, with the atoms held where r²SCAN left them after a search in PBEsol, and corrected for its size", "program": "VASP 6.6.1, with our DFT code for the band gap and the permittivities, and pydefect 0.10.1 for the correction", "known_error": "This sort of defect wasn't checked systematically, but donors' levels deeper than 0.1 eV were 0.3 eV from measured ones on average, and anion vacancies' 0.5 eV."}, "notes": ["Charges from +1 to −1 were calculated, in a supercell of 80 atoms whose images lie 11.1 Å apart. There, at one mean-value k-point, away from Γ, VASP relaxed nine defect structures with PBEsol, and then, with r²SCAN, the best at each charge that the defect held. A relaxation stops, often at its first step in the second functional, once it is predicted to gain under 4 meV more in the first or 8 meV in the second, and that gain is counted. One that runs out of steps may have up to 50 meV left. The size correction (after Kumagai and Oba) uses a static permittivity of 37 to 40 by axis.", "This Zn has no valence electron left to give once the defect's charge is −1, so at +1 the further holes are on the host's atoms. Only the nearest neighbours are listed, so longer bonds may be left out.", "In such a compound of Ti, HSE06's gap may be too wide as well as too narrow, and the levels' depths err with it.", "The remaining notes are on the crystal's structure and ground state.", "In a wide-gap oxide of Ti, V, Nb, Ta, Mo or W, the gap in r²SCAN is typically 0 to 15% below the measured edge of absorption, by our tests."], "caution": "Some of these results are doubtful; see the notes after them.", "structure": {"cell": {"a": 5.568, "b": 5.629, "c": 9.651, "beta": 125.17}, "sites": [["La", "4e", 0.2572, 0.0387, 0.7492], ["Zn", "2a", 0, 0, 0], ["Ti", "2d", 0.5, 0, 0.5], ["O", "4e", 0.1773, 0.0205, 0.2588], ["O", "4e", 0.2628, 0.7023, 0.0421], ["O", "4e", 0.3433, 0.2192, 0.0446]], "relaxed_in": "r²SCAN", "starting_structure": "a measured one from the Crystallography Open Database"}, "values": {"host_band_gap_eV": 4.69, "stable_charges": [1, -1], "transition_levels": [{"charges": "+1/-1", "above_valence_band_eV": 0.6, "below_conduction_band_eV": 4.09}]}, "ground_state": {"method": "r²SCAN", "program": "our DFT code", "energy_above_hull_meV_per_atom": 0, "magnetic_order": "none"}, "notes_on_the_results": {"notes": ["VASP then ran HSE06 on three of the defect's structures and on the perfect cell, with the atoms held. Those are the states that were stable in r²SCAN or might become so, and the hybrid hasn't tested any other charge. The valence-band top is the perfect cell's highest level, moved by r²SCAN's step from its k-point to the true top, and the gap of 4.7 eV is HSE06's by our DFT code.", "As the Fermi level rises through the gap, the defect's charge goes from +1 to −1. (+1/−1) lies 0.60 eV above the valence-band top and 4.09 eV below the conduction-band bottom. It takes more than one electron at once (negative U), and there the charge 0 lies 0.59 eV higher by a hydrogen-like estimate.", "Counting from the valence-band top, the study from r²SCAN's energies, in the same gap, has (+1/−1) at 0.55 eV.", "At a charge of −1, it has 4 O at 1.95 to 2.24 Å, where La had 8 O at 2.40 to 2.80 Å (of which 5 O are now 3.26 to 3.59 Å away), and lies 0.9 Å off the site. At a charge of +1, it has 5 O at 1.95 to 2.85 Å, where La had 8 O at 2.40 to 2.80 Å (of which 4 O are now 3.40 to 3.74 Å away), and lies 0.9 Å off the site, and one O atom has moved 1.3 Å towards the defect's site, and two O have formed a bond of 1.50 Å.", "At a charge of +1, HSE06 leaves a force of 0.7 eV/Å, net of any in the perfect cell, on an atom, so that state might gain up to some tenths of an eV by relaxing."]}, "run_times": {"this_property": ["Our DFT code, r²SCAN single point (20 atoms, 36 k-points): 17 s on 4 vCPUs (AMD EPYC).", "Our DFT code, HSE06 single point with band energies (20 atoms, 24 k-points, bands at 5 k-points): 2.1 min on 16 vCPUs (AMD EPYC).", "Our DFT code, r²SCAN single point with band energies (20 atoms, 72 k-points, bands at 4 k-points): 25 s on 4 vCPUs (AMD EPYC).", "Our DFT code, r²SCAN DFPT Γ-point phonons, permittivity and Born charges with their ground state (20 atoms, 36 k-points, further k-points of its own for the field's response): 48 s on 16 vCPUs (AMD EPYC).", "pydefect, finite-size charge corrections, 20 runs: 2 to 4 s each on 4 vCPUs, summing to 46 s.", "Its runs, timed or not, include those on the perfect crystal, and the semilocal search for the defect's structures."]}}